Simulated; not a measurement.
{"formula": "LiCeZnAs2", "space_group": "P3m1", "property": "Bader charges", "method": {"name": "r²SCAN, with Bader's analysis of the density", "program": "our DFT code", "known_error": "In our tests on over 100 crystals, our DFT code's and VASP's mean charges of an element differed by 0.01 e in the median, and by about 0.3 e at most, in perchlorates, where our DFT code's match a calculation with all the electrons."}, "notes": ["Sites are numbered by element in the order of the structure's list, and are given only where an element's atoms differ by 0.05 e or more.", "A Bader charge is not an oxidation state: in a salt it's usually smaller, and in an alloy it also counts how the atoms share the space.", "Our own script averages the atoms' charges, and gives any maximum of the density on a bond between two like atoms of a non-metal or metalloid to those atoms.", "The remaining notes are on the crystal's structure and ground state.", "r²SCAN leaves the 4f electron of trivalent Ce at the Fermi level, which can make an insulator a metal. A partly filled 4f shell has several states in r²SCAN, and a calculation can end in one that is up to 0.1 eV per atom above the lowest.", "In our tests on intermetallic compounds and pnictides of trivalent Ce, HSE06 narrowed the gap in over a third, and widened it in most others. So the gap in r²SCAN can be too wide as well as too narrow.", "r²SCAN can choose the wrong magnetic order, or give one to a crystal that really has none."], "values": {"mean_charges_e": {"Li": 0.86, "Ce": 1.63, "Zn": 0.49, "As": -1.49}, "charges_of_unlike_sites_e": {"As1": -1.33, "As2": -1.65}, "mean_basin_volumes_Å3": {"Li": 3.5, "Ce": 21.6, "Zn": 16.9, "As": 33.2}}, "structure": {"cell": {"a": 4.252, "c": 6.926}, "sites": [["Li", "1a", 0, 0, 0], ["Ce", "1b", "1/3", "2/3", 0.365], ["Zn", "1c", "2/3", "1/3", 0.7558], ["As", "1a", 0, 0, 0.6284], ["As", "1c", "2/3", "1/3", 0.117]], "relaxed_in": "r²SCAN", "starting_structure": "a calculated one, made by putting other elements into a structure from the Materials Project or the Crystallography Open Database and relaxing it with the learned potential PET-OMat"}, "ground_state": {"method": "r²SCAN", "program": "our DFT code", "energy_above_hull_meV_per_atom": 16, "magnetic_order": "antiferromagnetic"}, "run_times": {"this_property": ["Our DFT code, r²SCAN single point with Bader charges (20 atoms, 144 k-points, spin-polarised): 3.6 min on 16 vCPUs (Intel Xeon)."]}}